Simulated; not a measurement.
{"formula": "SrCaMgAsP", "space_group": "Cmc2_1", "property": "large polarons", "method": {"name": "r²SCAN+rVV10, by Fröhlich's model and Feynman's solution of it, from the band masses, the Born charges and the vibrations at Γ, with the response to a field in r²SCAN", "program": "dft", "known_error": "In our tests on six simple semiconductors and halides, the electrons' coupling lay within 20% of the value that follows from measurements in five (listed by Devreese, arXiv:cond-mat/0004497) and was half of it in CuCl (whose measured phonon we took from memory), and holes, edges of d or f bands and compounds of Pb, Bi or Po weren't tested."}, "notes": ["Spin–orbit coupling is left out. Where an edge is made of the levels of As, other than s levels, it can change that carrier's mass severalfold, and the other values change with the mass.", "Masses are in electron masses, at the polar phonons' energy from each band edge, and α is the Fröhlich coupling. The model leaves out short-range forces, which can trap a carrier whatever its α.", "Here k is in the reciprocal vectors of the cell that is given.", "The remaining notes are on the crystal's structure and ground state.", "The gap in r²SCAN+rVV10 is typically 20 to 30% too narrow, by our tests."], "caution": "Some of these results are doubtful; see the notes after them.", "structure": {"cell": {"a": 4.305, "b": 16.632, "c": 7.163}, "sites": [["Sr", "4a", 0, 0.2038, 0], ["Ca", "4a", 0, 0.0328, 0.3295], ["Mg", "4a", 0, 0.4041, 0.1667], ["As", "4a", 0, 0.4405, 0.5368], ["P", "4a", 0, 0.168, 0.5753]], "relaxed_in": "r²SCAN+rVV10", "starting_structure": "a calculated one from the Open Quantum Materials Database"}, "values": {"electron_frohlich_coupling": 0.931, "electron_polaron_binding_meV": 29, "electron_polaron_mass_m_e": 0.44, "hole_frohlich_coupling": 1.2, "hole_polaron_binding_meV": 39, "hole_polaron_mass_m_e": 0.82, "mean_longitudinal_polar_phonon_meV": 31}, "ground_state": {"method": "r²SCAN+rVV10", "program": "dft", "energy_above_hull_meV_per_atom": 1, "magnetic_order": "none"}, "notes_on_the_results": {"notes": ["ε∞ is 7.34 and ε₀ is 14.2, and 1/ε∞ − 1/ε₀, as a mean over directions, is 0.0659. The longitudinal polar modes that screen most lie between 19 and 45 meV.", "Electrons, at the zone-boundary point k = (0, 1, 0): the conductivity mass is 0.36, and α uses ⟨√m⟩² = 0.44. Summed over the polar modes, α is 0.93, and with a mean phonon of 31 meV the length √(ħ/2mω) is 16.8 Å. The polaron is bound by 29.3 meV, and its mass is 0.44. With the band's anisotropy, the coupling is taken to add to the polaron's mass as α = 1.14 would in a round band. By direction and band, the masses run from about 0.17 to 0.92 or more, so one mass stands for them only roughly.", "Holes, at Γ: the conductivity mass is 0.57, and α uses ⟨√m⟩² = 0.76. Summed over the polar modes, α is 1.20, and with a mean phonon of 32 meV the length √(ħ/2mω) is 12.6 Å. The polaron is bound by 38.7 meV, and its mass is 0.82. With the band's anisotropy, the coupling is taken to add to the polaron's mass as α = 1.89 would in a round band. By direction and band, the masses run from about 0.19 to 2.2 or more, so one mass stands for them only roughly.", "With so narrow a calculated gap, ε∞ and a light band's mass can be far off, and the polarons' values with them."]}, "run_times": {"this_property": ["r²SCAN+rVV10 finite-difference Γ-point phonons with their ground state (10 atoms, 60 k-points): 76 s on 16 vCPUs (Intel Xeon).", "r²SCAN DFPT permittivity and Born charges with their ground state (10 atoms, 60 k-points, 270-point k-mesh for the density and further k-points of its own for the field's response): 59 s on 16 vCPUs (AMD EPYC).", "r²SCAN+rVV10 single point with band energies, 2 runs (10 atoms, 48 k-points, bands at 56 k-points): 7 to 8 s each on 16 vCPUs (AMD EPYC).", "Together these used 40 vCPU-minutes."]}}